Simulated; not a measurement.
{"formula": "Sr2PdSn2", "space_group": "C2/m", "property": "electric field gradients and quadrupole couplings", "method": {"name": "r²SCAN", "program": "our DFT code", "known_error": "In our tests on 74 crystals, 83 quadrupole couplings of various elements lay typically 10% from the measured ones, and within 25% four times in five, though small ones can be far off."}, "notes": ["The gradients are for atoms at rest. Vzz is the tensor's principal value of largest size. A coupling is the size of eQVzz/h, for the isotope's tabulated quadrupole moment Q (Stone, IAEA, INDC(NDS)-0833, 2021). A site's number counts its element's sites in the structure's order.", "Spin–orbit coupling is left out, which can move the gradients at and beside Sn. In our tests it moved some heavy elements' by next to nothing, and Bi's in Bi₂Se₃ by over half.", "The gradient at Pd is what is left of large parts that cancel. In our repeats of gradients over 0.3 × 10²¹ V/m² that passed our other checks, our DFT code's and VASP's sizes differed by over a quarter at 3 of 36 sites of Pd and 12 of 55 of Pt."], "caution": "Some of these results are doubtful; see the notes after them.", "values": {"sites": {"Sr1": {"Vzz_1e21_V_per_m2": 1.76, "asymmetry": 0.41, "isotope": "87Sr", "quadrupole_coupling_size_MHz": 13.0, "highest_NQR_line_MHz": 2.13}, "Sr2": {"Vzz_1e21_V_per_m2": 1.54, "asymmetry": 0.9, "isotope": "87Sr", "quadrupole_coupling_size_MHz": 11.4, "highest_NQR_line_MHz": 1.76}, "Pd": {"Vzz_1e21_V_per_m2": 5.35, "asymmetry": 0.22, "Vzz_axis": "towards a neighbouring Sn", "isotope": "105Pd", "quadrupole_coupling_size_MHz": 85.4, "highest_NQR_line_MHz": 25.4}, "Sn1": {"Vzz_1e21_V_per_m2": 15.4, "asymmetry": 0.63}, "Sn2": {"Vzz_1e21_V_per_m2": 12.7, "asymmetry": 0.24}}}, "structure": {"cell": {"a": 11.661, "b": 4.811, "c": 11.674, "beta": 117.8}, "sites": [["Sr", "4i", 0.0037, 0, 0.3306], ["Sr", "4i", 0.1883, 0, 0.1122], ["Pd", "4i", 0.2769, 0, 0.6491], ["Sn", "4i", 0.3428, 0, 0.4432], ["Sn", "4i", 0.4872, 0, 0.1201]], "relaxed_in": "r²SCAN", "starting_structure": "a calculated one from the Alexandria database"}, "ground_state": {"method": "r²SCAN", "program": "our DFT code", "energy_above_hull_meV_per_atom": 29, "magnetic_order": "none"}, "notes_on_the_results": {"notes": ["By Löwdin's projections, Pd's d orbitals hold 9.35 electrons, and dxy + dx²−y² − (dxz + dyz)/2 − dz² is −0.02, with z along the axis of Vzz. These counts move charge from anions to cations, so they compare only between sites with like neighbours, and to about 0.03 electron. A positive imbalance makes Vzz more positive, but uneven p orbitals, which aren't counted, often outweigh it.", "At Sr1, Sr2, Sn1 and Sn2, a coarser mesh of k-points may change the gradient by up to a quarter, or by 0.04 × 10²¹ V/m² where it is small.", "Where the asymmetry is near 1, Vzz's sign and axis say little."]}, "run_times": {"this_property": ["Our DFT code, r²SCAN single point with electric field gradients, 2 runs (10 atoms): 26 s (800 k-points) and 41 s (1,512 k-points) on 16 vCPUs (AMD EPYC).", "Our DFT code, r²SCAN single point (10 atoms, 300 k-points): 14 s on 16 vCPUs (AMD EPYC).", "Together these used 22 vCPU-minutes."]}}